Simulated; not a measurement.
{"formula": "FeO(OH)", "space_group": "Cmc2_1", "property": "magnetic ordering temperature, exchange couplings and magnons", "method": {"name": "r²SCAN+U+rVV10 (U = 2.5 eV on Fe) fit to collinear orders' energies, with a classical Monte Carlo", "program": "The DFT code and UppASD 6.0.2", "known_error": "On oxides and fluorides with a U it was mostly too low, and came within a quarter of the measured ordering temperature for 7 of 9 in our first test but only 1 of 11 in a second, where it gave 0.1 to 2 times the measured one, and it was far too high for a ferromagnetic iodide."}, "notes": ["These values belong to the calculated collinear order, which may well not be the real one, and another order would have others.", "The couplings are from the energies of collinear orders, with the relaxed crystal held. 30 runs were made, in cells of up to 32 atoms. The k-meshes have 36 to 120 points.", "The Curie–Weiss temperature is much rougher than an ordering temperature, and can have the wrong sign where couplings compete.", "A coupling's neighbours are the number of such pairs that an atom of its first site has, on average.", "With the same couplings, quantum spins S would have mean-field and Curie–Weiss temperatures (S + 1)/S times as large as these classical ones.", "With a U the couplings and magnons may still be too strong. Classical spins order too low, which can hide that in the temperature.", "The remaining notes are on the crystal's structure and ground state.", "A real form can lie above another if it is made at high pressure or temperature. DFT can also misrank two forms, as r²SCAN puts rutile above anatase, and hcp Co above bcc.", "In our tests on oxides, the gap in r²SCAN with a U missed measured ones by 0.5 eV on average, and was about as often too wide as too narrow.", "r²SCAN+U+rVV10 can choose the wrong magnetic order, or give one to a crystal that really has none."], "caution": "Some of these results are doubtful; see the notes after them.", "structure": {"cell": {"a": 3.063, "b": 12.39, "c": 3.882}, "sites": [["Fe", "4a", 0, 0.1765, 0], ["O", "4a", 0, 0.2093, 0.4994], ["O", "4a", 0, 0.429, 0.5034], ["H", "4a", 0, 0.4821, 0.3098]], "relaxed_in": "r²SCAN+U+rVV10 (U = 2.5 eV on Fe)", "starting_structure": "a measured one from the Crystallography Open Database"}, "values": {"neel_temperature_K": null, "mean_field_temperature_K": null, "curie_weiss_temperature_K": -456, "model_keeps_the_order": null, "magnon_bandwidth_meV": null, "mean_spins_with_what_they_induce_μB": {"Fe": 5.0}, "chief_couplings": [{"pair": "Fe–Fe", "distance_Å": 3.07, "neighbours": 4, "spins": "half opposed", "J_meV": -1.1}, {"pair": "Fe–Fe", "distance_Å": 3.88, "neighbours": 2, "spins": "opposed", "J_meV": -51.0}, {"pair": "Fe–Fe", "distance_Å": 4.78, "neighbours": 2, "spins": "half opposed", "J_meV": -0.9}, {"pair": "Fe–Fe", "distance_Å": 4.94, "neighbours": 4, "spins": "opposed", "J_meV": -0.9}, {"pair": "Fe–Fe", "distance_Å": 6.13, "neighbours": 2, "spins": "parallel", "J_meV": -1.1}, {"pair": "Fe–Fe", "distance_Å": 6.29, "neighbours": 4, "spins": "half opposed", "J_meV": -1.0}]}, "measured": ["The measured magnetic order is antiferromagnetic (quoted by Baabu et al., Materials, 2022).", "A real order can be non-collinear, or repeat over a longer distance than any of the few arrangements that are calculated.", "Measured on FeOOH (β, I4/m): Curie-Weiss temperature -640 K."], "ground_state": {"method": "r²SCAN+U+rVV10", "program": "dft", "energy_above_hull_meV_per_atom": 31, "magnetic_order": "antiferromagnetic"}, "notes_on_the_results": {"notes": ["They are fitted to E = −Σ J e·e over pairs of unit vectors, so a positive J favours parallel spins. There are 14 couplings, out to 7.5 Å, which take in those of longer bonds. Of the couplings, 8 are too small to tell from none, and taken as none. The fit misses the energies by 0.38 meV per spin, where those energies span 110 meV per spin.", "All of one atom's couplings add up to: Fe +104 meV. In such a sum each counts as positive where it favours this order. In the model, parallel spins lie 111 meV per spin above this order, with the structure held.", "Cooled in UppASD, the model ends in a spiral or canted state, 0.69 meV per spin below this order. That gain is 1.3% of the cooled state's energy. In that state the Fe–Fe pairs at 4.94 Å that are opposed in this order have a mean cosine of −0.42, and the Fe–Fe pairs at 6.13 Å that are parallel in this order have a mean cosine of −0.65. The gain is under twice what the fit misses its own energies by, so it doesn't show which state is really lower.", "In a classical Monte Carlo (UppASD) the cooled state orders at 23 K, against 406 K in mean field. Since that state isn't the collinear order that was calculated, neither of its temperatures is given as a value. Its couplings of over a twentieth of the strongest join the spins only into chains. The Monte Carlo's figure then rests on what little holds the order together, and on the shape of the sample that was simulated, so it isn't given as a value. Whether and where the real crystal orders would also depend on quantum fluctuations and on the anisotropy, which is left out.", "The remaining notes are on the crystal's structure and ground state.", "An atom of Fe has a shortest bond of 1.98 Å, against 1.81 in the starting structure. So it may have ended in a higher spin state than the real crystal's, and then the structure, moments and gap aren't the real one's.", "The crystal lies 31 meV per atom above another structure of this formula, a measured one (COD 2211652) in space group Pnma."]}, "run_times": {"this_property": ["r²SCAN+U+rVV10 single point, 19 runs (spin-polarised): from 6 s (16 atoms, 81 k-points) to 18 s (32 atoms, 48 k-points) on 16 vCPUs (AMD EPYC), summing to 3.9 min.", "r²SCAN+U+rVV10 single point, 11 runs (spin-polarised): from 11 s (8 atoms, 120 k-points) to 22 s (16 atoms, 60 k-points) on 4 vCPUs (AMD EPYC), summing to 3.0 min.", "UppASD, classical Heisenberg Monte Carlo temperature scan with the model's ground state (4 spins and 36 couplings per cell, supercells of some thousands of spins): 29 s on 16 vCPUs (AMD EPYC).", "Together these used 82 vCPU-minutes."]}}